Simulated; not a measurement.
{"formula": "CoPdPt4", "space_group": "P4/mmm", "property": "magnetic ground state among collinear orders", "method": {"name": "r²SCAN", "program": "dft", "known_error": "On metals of V to Ni other than oxides and halides in our tests, it told rightly whether a magnet has a net moment or is an antiferromagnet in 82 of 96, made strong magnets' net moments 14% too large on average, and gave moments to 13 of 22 that have no magnetic order. Its competing phases and elements may have used any of our builds. Put on one zero, their energies agreed within 0.13 meV per atom in nine of ten, but about one magnetic run in fifty ended in another state."}, "notes": ["The moments are spins alone, and a site's is that within a sphere whose radius is about 0.4 of its atom's shortest bond.", "A label such as Pt1 counts that element's sites, in the structure's order.", "The values with spin–orbit coupling rest on a further run, with no atom moved and the spins started along c. All the others leave it out.", "Moments that are too large can reverse the polarisation's sign, as they do in iron.", "r²SCAN puts the magnetic metals Cr, Fe and Co too low in energy beside many of their compounds, so one that has been made can seem unstable, most of all where that element is among its competing phases.", "In our tests r²SCAN made most magnetic metals' net moments too large, a few by over half. A weak moment can be several times too large, and even a large one may not be real."], "caution": "Some of these results are doubtful; see the notes after them.", "structure": {"cell": {"a": 2.729, "c": 11.747}, "sites": [["Co", "1a", 0, 0, 0], ["Pd", "1d", 0.5, 0.5, 0.5], ["Pt", "2g", 0, 0, 0.3284], ["Pt", "2h", 0.5, 0.5, 0.152]], "relaxed_in": "r²SCAN", "starting_structure": "a calculated one from the Alexandria database"}, "values": {"magnetic_order": "ferromagnetic", "kind_of_order_is_decided_in_this_method": true, "net_moment_μB_per_formula_unit": 3.69, "magnetisation_T": 0.49, "site_moments_μB": {"Co": 2.27, "Pd": 0.31, "Pt1": 0.25, "Pt2": 0.39}, "spin_polarisation_at_fermi_level_percent": -38, "with_spin_orbit": {"sizes_of_spin_moments_μB": {"Co": 2.24, "Pd": 0.25, "Pt": {"from": 0.19, "to": 0.35}}, "net_spin_moment_μB_per_formula_unit": 3.43}, "without_it_on_the_same_k_points": {"sizes_of_spin_moments_μB": {"Co": 2.27, "Pd": 0.37, "Pt": {"from": 0.27, "to": 0.4}}, "net_spin_moment_μB_per_formula_unit": 3.83}, "list_of_orders": [{"order": "parallel spins", "energy_meV_per_magnetic_atom": 0}, {"order": "spins opposed in none of the Co–Co pairs at 2.73 Å and half at 11.75 Å", "energy_meV_per_magnetic_atom": 3.6}, {"order": "spins opposed in none of the Co–Co pairs at 2.73 Å and all at 11.75 Å", "energy_meV_per_magnetic_atom": 20}, {"order": "spins opposed in 1/4 of the Co–Co pairs at 2.73 Å and all at 11.75 Å", "energy_meV_per_magnetic_atom": 123}, {"order": "spins opposed in all of the Co–Co pairs at 2.73 Å and all at 11.75 Å", "energy_meV_per_magnetic_atom": 173}]}, "ground_state": {"method": "r²SCAN", "program": "dft", "energy_above_hull_meV_per_atom": 29}, "notes_on_the_results": {"notes": ["By their coarse meshes of k-points, the list's energies can be several meV off.", "The polarisation is averaged over about 0.1 eV, and is negative since it favours the minority spin.", "This is the lowest state found from 11 collinear starts. The list's distances and energies, per Co, are from rougher runs with fewer k-points, on the structure relaxed from parallel spins. With the full k-points, and relaxed only where that promised a gain, the best other state of short period (spins opposed in none of the pairs at 2.73 Å and all at 11.75 Å) lies 10.8 meV per Co higher. An order that turns over less often, as with two layers up and two down, or unevenly, as with one spin in four, lies closer to parallel spins, at +4.3 meV per Co with the full k-points, but isn't counted as the best other state. The list leaves out further states, from +131 up."]}}